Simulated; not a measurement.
{"formula": "PdAu4Sn", "space_group": "C2/m", "property": "Mössbauer parameters", "of": {"nucleus": "119Sn"}, "method": {"name": "r²SCAN", "program": "dft", "known_error": "In our tests its isomer shifts missed 27 measured ones by 0.12 mm/s on average, and its splittings were typically a quarter off, and too large for tin(II)."}, "notes": ["The parameters are for atoms at rest. Velocities are for the γ ray of 23.87 keV. The splitting has the sign of eQVzz, for the excited level's tabulated quadrupole moment Q of −132 mb (Stone, IAEA, INDC(NDS)-0833, 2021).", "The isomer shift is against CaSnO₃ or SnO₂, from the density at the nucleus by a straight line that is fitted to the measured shifts of 27 sites. How well it ranks similar crystals hasn't been tested.", "Spin–orbit coupling is left out, which can move the gradients at and beside Au and Sn. In our tests it moved some heavy elements' by next to nothing, and Bi's in Bi₂Se₃ by over half."], "structure": {"cell": {"a": 9.561, "b": 4.24, "c": 5.645, "beta": 110.64}, "sites": [["Pd", "2a", 0, 0, 0], ["Au", "4i", 0.3333, 0, 0.1627], ["Au", "4i", 0.3339, 0, 0.6707], ["Sn", "2c", 0, 0, 0.5]], "relaxed_in": "r²SCAN", "starting_structure": "a calculated one from the Alexandria database"}, "values": {"sites": {"Sn": {"isomer_shift_mm_per_s": 2.07, "quadrupole_splitting_mm_per_s": 0.91, "Vzz_1e21_V_per_m2": -10.7, "asymmetry": 0.4, "Vzz_axis": "towards a neighbouring Pd"}}}, "ground_state": {"method": "r²SCAN", "program": "dft", "energy_above_hull_meV_per_atom": 70, "magnetic_order": "none"}, "notes_on_the_results": {"notes": ["By Löwdin's projections, Sn's valence shell holds 1.62 s and 2.83 p electrons, of which the p orbital along the axis of Vzz holds 0.97 electrons, and the two across it 0.93 each on average. These counts move charge from anions to cations, so they compare only between sites with like neighbours, and to about 0.03 electron. In our tests an imbalance of under 0.2 electron followed the gradient poorly. In a few test crystals an s electron was worth about +3.6 mm/s of shift, and a p electron −0.4."]}, "run_times": {"this_property": ["r²SCAN single point with electric field gradients, 2 runs (6 atoms): 17 s (1,755 k-points) and 30 s (3,840 k-points) on 16 vCPUs (AMD EPYC).", "r²SCAN single point (6 atoms, 864 k-points): 37 s on 4 vCPUs (AMD EPYC).", "Together these used 15 vCPU-minutes."]}}